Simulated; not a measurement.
{"formula": "CaNbF6", "space_group": "C2", "property": "Bader charges", "method": {"name": "r²SCAN, with Bader's analysis of the density", "program": "our DFT code", "known_error": "In our tests on over 100 crystals, our DFT code's and VASP's mean charges of an element differed by 0.01 e in the median, and by about 0.3 e at most, in perchlorates, where our DFT code's match a calculation with all the electrons."}, "notes": ["A Bader charge is not an oxidation state: in a salt it's usually smaller, and in an alloy it also counts how the atoms share the space.", "Our own script averages the atoms' charges, and gives any maximum of the density on a bond between two like atoms of a non-metal or metalloid to those atoms.", "The remaining notes are on the crystal's structure and ground state.", "r²SCAN can choose the wrong magnetic order, or give one to a crystal that really has none."], "caution": "The crystal's structure or ground state is in some doubt; see the notes after the results.", "structure": {"cell": {"a": 5.066, "b": 9.508, "c": 5.163, "beta": 90.76}, "sites": [["Ca", "2a", 0, 0, 0], ["Nb", "2b", 0, 0.3267, 0.5], ["F", "4c", 0.1264, 0.175, 0.7331], ["F", "4c", 0.1495, 0.477, 0.7285], ["F", "4c", 0.195, 0.8426, 0.734]], "relaxed_in": "r²SCAN", "starting_structure": "a calculated one from the Alexandria database"}, "values": {"mean_charges_e": {"Ca": 1.72, "Nb": 2.75, "F": -0.74}, "mean_basin_volumes_Å3": {"Ca": 12.1, "Nb": 10.5, "F": 16.5}}, "ground_state": {"method": "r²SCAN", "program": "our DFT code", "energy_above_hull_meV_per_atom": 35, "magnetic_order": "ferromagnetic", "kind_of_order_is_decided_in_this_method": false}, "notes_on_the_results": {"notes": ["The remaining notes are on the crystal's structure and ground state.", "The crystal's relaxation began in space group P312 with 8 atoms in the primitive cell, and didn't keep that symmetry.", "Another structure of this formula, one built by analogy with a form of CaVF₆, in space group R-3, lies 6 meV per atom below the crystal.", "The magnetic order is undecided, since the lowest states are too close to rank with confidence.", "The gap depends on the order: in r²SCAN and on the same k-points, another state, with opposed spins and no net moment, has a gap that is 0.08 eV wider.", "Without a U, the gap in r²SCAN of a compound with moments on an open d shell can be several times too narrow."]}, "run_times": {"this_property": ["Our DFT code, r²SCAN single point with Bader charges (32 atoms, 75 k-points, spin-polarised): 1.8 min on 16 vCPUs (Intel Xeon)."]}}